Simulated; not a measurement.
{"formula": "SiSe2", "space_group": "I-42d", "property": "point defect", "of": {"defect": "Si vacancy"}, "method": {"name": "r²SCAN+rVV10 supercell at one k-point, searched from several starting structures in PBEsol, corrected for its size, and set against HSE06's band edges", "program": "VASP 6.6.1, with our DFT code for the band edges and the permittivity, and pydefect 0.10.1 for the correction", "known_error": "This sort of defect wasn't checked systematically, but donors' levels deeper than 0.1 eV were 0.4 eV from measured ones on average, and anion vacancies' 0.6 eV, and localised holes were up to 0.8 eV too deep; formation energies were 0.5 eV off for Schottky and Frenkel pairs, nearly all in halides, and a like calculation of neutral oxygen vacancies was 0.8 eV off."}, "notes": ["Charges from +2 to −4 were calculated, in a supercell of 48 atoms whose images lie 11.6 Å apart. There, at one mean-value k-point, away from Γ, VASP relaxed 41 defect structures with PBEsol, and then, with r²SCAN+rVV10, the best at each charge that the defect held. A relaxation stops, often at its first step in the second functional, once it is predicted to gain under 4 meV more in the first or 8 meV in the second, and that gain is counted. One that runs out of steps may have up to 50 meV left. The size correction (after Kumagai and Oba) uses a static permittivity of 7.8 to 8.6 by axis.", "The remaining notes are on the crystal's structure and ground state.", "The gap in r²SCAN+rVV10 is typically 20 to 30% too narrow, by our tests."], "caution": "Some of these results are doubtful; see the notes after them.", "values": {"host_band_gap_eV": 3.27, "stable_charges": [0, -1, -2, -3, -4], "further_charges_may_be_stable": true, "transition_levels": [{"charges": "0/-1", "above_valence_band_eV": 1.83, "below_conduction_band_eV": 1.45}, {"charges": "-1/-2", "above_valence_band_eV": 1.97, "below_conduction_band_eV": 1.3}, {"charges": "-2/-3", "above_valence_band_eV": null, "below_conduction_band_eV": null}, {"charges": "-3/-4", "above_valence_band_eV": 3.1, "below_conduction_band_eV": 0.17, "kind": "hole localised at the defect"}], "formation_energy_with_fermi_level_at_valence_band_top_eV": {"0": 1.86, "-1": 3.69, "-2": 5.66, "-3": 8.3, "-4": 11.41}, "formation_energy_with_fermi_level_in_mid_gap_eV": 1.86, "growth_for_these_energies": {"favours_the_defect": "most", "chemical_potentials_from_elements_at_0_K_eV": {"Si": -1.5}, "in_equilibrium_with": ["elemental Se"]}, "opposite_growth": {"chemical_potentials_from_elements_at_0_K_eV": {"Si": 0.0}, "in_equilibrium_with": ["elemental Si"], "adds_to_formation_energy_eV": 1.5}, "unpaired_electrons": {"0": 0, "-1": 1, "-2": 0, "-3": 1, "-4": 0}, "capture_of_a_carrier": {"charge_before": -1, "captures": "hole", "zero_phonon_line_eV": 1.83, "relaxation_energy_eV": 0.88, "mean_phonon_energy_meV": 18, "huang_rhys_factor": 48.3, "classical_barrier_to_nonradiative_capture_eV": 0.25, "emission_peak_if_radiative_eV": 0.94, "emission_width_at_300_K_eV": 0.51}}, "structure": {"cell": {"a": 5.784, "c": 9.17}, "sites": [["Si", "4a", 0, 0, 0], ["Se", "8d", 0.2334, 0.25, 0.125]], "relaxed_in": "r²SCAN+rVV10", "starting_structure": "a calculated one from the Alexandria database"}, "ground_state": {"method": "r²SCAN+rVV10", "program": "our DFT code", "energy_above_hull_meV_per_atom": 0, "magnetic_order": "none"}, "notes_on_the_results": {"notes": ["Aligned by the mean electrostatic potential, HSE06's valence-band top lies 0.31 eV below r²SCAN+rVV10's, and its conduction-band bottom 0.23 eV above r²SCAN+rVV10's, whose gap is 2.74 eV with the supercell's settings. Unless it is said below, a deep level stays put while those edges move, so its depth changes by that edge's shift.", "The level (−2/−3) isn't settled, since if the localised hole comes out too deep, it comes out too near the valence band. The crossing (−2/−4) doesn't depend on that, and lies 2.88 eV above the valence-band top. At the level (−3/−4) the hole is localised on a pair of Se that were 3.51 Å apart. Its energy is taken from the orbital that it empties, in the distorted cell with that orbital filled, since r²SCAN would spread it out, and moves with the valence-band top from r²SCAN to HSE06.", "At a charge of −4, its 4 nearest Se (at first 2.29 Å away) move by under 0.05 Å on average. At a charge of −2, its 4 nearest Se (at first 2.29 Å away) move by up to 0.2 Å outwards and 0.7 Å inwards, and two Se have formed a bond of 2.41 Å. At a charge of −1, with one unpaired electron and 84% of the atoms' spin on two Se, its 4 nearest Se (at first 2.29 Å away) move by 0.1 to 0.5 Å inwards, and two Se have formed a bond of 2.42 Å. At a charge of 0, its 4 nearest Se (at first 2.29 Å away) move about 0.35 Å inwards, and 4 atoms have between them formed 2 Se–Se bonds of 2.43 Å. At a charge of −3 the defect has the localised hole. It is shared by two Se, which close from 3.51 to 3.14 Å and hold 39% and 38% of its orbital.", "At a charge of −1 the defect can capture a hole from the valence-band top, which frees 1.83 eV. The atoms then move, by 6.8 amu^½ Å in mass-weighted distance, and give 0.88 eV to phonons, so the emission peaks at 0.94 eV. Of that relaxation, 0.07 eV is the correction for the cell's size, mostly for the ions' polarisation beyond it. The motion and its forces are only those within the cell. By the forces that set off that motion, the phonons' mean energy is 18 meV, and so the Huang–Rhys factor is 48. That makes the band 0.30 eV wide at half its height in the cold, and 0.51 eV at 300 K. The two states' parabolas cross 0.25 eV up, which is the classical barrier to capture without light. Any error in HSE06's gap passes into these energies. Stiff modes rule the phonons' mean energy, so the Huang–Rhys factor is a lower bound. In our tests in GaN, this method's emission peaks were 0.15 to 0.9 eV too low.", "At a charge of −2 or above, the vacancy's holes can bond the anions around it in many ways. So further starting structures brought those anions together, or moved one towards the empty site. The most promising new structures, if any, were also relaxed in r²SCAN+rVV10, and count where it finds them clearly lower. A still lower one isn't ruled out. At a charge of +1, r²SCAN+rVV10's own state would be stable. It is left out, since this method can't put a further hole's energy on the same footing as the trapped first one's, so the defect may well turn positive.", "These further numbers aren't settled. A state at a charge of +2 isn't counted, since this method can't put a further, loosely held hole on the same footing as the trapped first one. If it is counted, then by r²SCAN+rVV10's own states, at +2, +1, 0, −1, −2, −3 and −4, without the trapped one, (+2/0) lies 0.51 eV above the valence-band top.", "These numbers aren't settled, and are only for information. Counted from the valence-band top, the runs put the level (−2/−3) at 2.65 eV.", "With the Fermi level less than 0.51 eV below the conduction-band bottom its energy is below zero, so it would form until it had pushed the Fermi level back.", "The size correction reaches 4.4 eV, so the energy at a charge of −4 is less sure. The charges −1 and −3 are stable by 0.23 eV at most, which is within this method's error, so they may not all be stable. HSE06 often makes so wide a gap too narrow, by a few tenths of an eV or, in the widest, by over 2 eV, so levels may lie further from one edge or both than is given, and one just inside the true gap may be missed. The edges' error also passes into the formation energies of charged states, and of those with a shallow or localised carrier.", "Another form of this crystal is 4 meV per atom lower, so this one may be unstable to a distortion that this supercell can't hold."]}, "run_times": {"this_property": ["Our DFT code, r²SCAN single point, 2 runs (6 atoms): 6 s (75 k-points) and 8 s (245 k-points) on 4 vCPUs (AMD EPYC).", "Our DFT code, r²SCAN single point with band energies, 3 runs (6 atoms, 75 k-points): from 7 s (bands at 17 k-points) to 12 s (bands at 60 k-points) on 4 vCPUs (AMD EPYC), summing to 27 s.", "Our DFT code, HSE06 single point with band energies (6 atoms, 75 k-points, bands at 4 k-points): 46 s on 16 vCPUs (Intel Xeon).", "Our DFT code, r²SCAN single point with band energies (6 atoms, 5×5×5 k-mesh, bands at 4 k-points): 12 s on 4 vCPUs (Intel Xeon).", "Our DFT code, r²SCAN DFPT Γ-point phonons, permittivity and Born charges with their ground state (6 atoms, 5×5×5 k-mesh, further k-points of its own for the field's response): 9 s on 16 vCPUs (AMD EPYC).", "pydefect, finite-size charge corrections, 50 runs: 2 to 4 s each on 4 vCPUs, summing to 2.0 min.", "Its runs, timed or not, include those on the perfect crystal, and any on an element, but not those behind its hull of competing phases."]}}